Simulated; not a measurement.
{"formula": "KNa2SmI6", "space_group": "R3", "property": "effective masses", "method": {"name": "r²SCAN+rVV10 without spin–orbit coupling or phonons, as the bare bands' conductivity masses, averaged over each edge's carriers at 300 K", "program": "Our DFT code and BoltzTraP2 26.3.1"}, "notes": ["A carrier's mass is the harmonic mean over directions.", "The distance to the next band is the least at one k-point, among the states within 0.1 eV of the edge.", "Spin–orbit coupling on its heavy atoms can change the masses markedly.", "Real 4f levels, which are left out, can lie within the gap, and then take the place of a band edge.", "Coordinates of k are in the reciprocal axes of the conventional cell.", "The remaining notes are on the crystal's structure and ground state.", "Sm is calculated as trivalent, with its 4f electrons held in the core, so their moment and levels are left out. Its PAW file is pslibrary's, regenerated with an added f projector that was set by agreement with VASP.", "Sm's empty 4f level may really lie below the conduction band, and narrow the gap.", "The gap in r²SCAN+rVV10 is usually too narrow, unless a real 4f level lies inside it.", "With spin–orbit coupling a gap in r²SCAN+rVV10 is usually too narrow, so it needn't be nearer the real one than the gap without.", "The ground state's values with spin–orbit coupling are our DFT code's without it, plus the changes that VASP finds in r²SCAN, since our DFT code can't add it with our PAW files that hold 4f electrons in the core."], "caution": "Some of these results are doubtful; see the notes after them.", "structure": {"cell": {"a": 8.012, "c": 22.07}, "sites": [["K", "3a", 0, 0, 0], ["Na", "3a", 0, 0, 0.1878], ["Na", "3a", 0, 0, 0.6994], ["Sm", "3a", 0, 0, 0.513], ["I", "9b", 0.0108, 0.3375, 0.1051], ["I", "9b", 0.0543, 0.7073, 0.2672]], "relaxed_in": "r²SCAN+rVV10", "starting_structure": "a calculated one from the Alexandria database"}, "values": {"electron_mass_mₑ": 8.1, "electron_masses_by_direction_mₑ": {"in the ab plane": 7.2, "along c": 11}, "electron_density_of_states_mass_mₑ": 12, "effective_density_of_conduction_states_at_300_K_per_cm3": 1.1e+21, "conduction_bottom_at": "zone-boundary point k = (0.5, 0, 0.5)", "distance_to_the_next_conduction_band_eV": 0.01, "hole_mass_mₑ": 5.1, "hole_masses_by_direction_mₑ": {"in the ab plane": 7.8, "along c": 3.0}, "hole_density_of_states_mass_mₑ": 5.4, "effective_density_of_valence_states_at_300_K_per_cm3": 3.2e+20, "valence_top_at": "Γ", "distance_to_the_next_valence_band_eV": 0.0}, "ground_state": {"method": "r²SCAN+rVV10", "program": "our DFT code", "energy_above_hull_meV_per_atom": 37, "magnetic_order_without_4f_moments": "none"}, "notes_on_the_results": {"notes": ["The remaining notes are on the crystal's structure and ground state.", "The ground state's band edges weren't searched for again with spin–orbit coupling, so its gap with that may be too wide."], "on_the_method": {"known_error": "We have no test on bands as narrow as its electrons' and holes', whose masses depend strongly on the functional, and whose real carriers often hop as small polarons."}}, "run_times": {"this_property": ["Our DFT code, r²SCAN+rVV10 single point with band energies, 2 runs (10 atoms, 25 k-points): 34 s (bands at 23 k-points) and 50 s (bands at 28 k-points) on 4 vCPUs (Intel Xeon).", "Our DFT code, r²SCAN+rVV10 single point with band energies, 4 runs (10 atoms, 25 k-points): from 14 s (bands at 140 k-points) to 94 s (bands at 320 k-points) on 16 vCPUs, summing to 3.6 min.", "BoltzTraP2, band interpolation and Boltzmann transport (10 atoms, 10 bands, 340 irreducible k-points): 11 s on 4 vCPUs (AMD EPYC).", "Together these used 64 vCPU-minutes."]}}